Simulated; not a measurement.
{"formula": "NiPd6Cu2", "space_group": "Fmmm", "property": "relaxed structure and formation energy", "method": {"name": "r²SCAN", "program": "dft", "known_error": "On magnetic metals in our tests, it missed measured formation enthalpies by 0.08 eV per atom and volumes by 2% on average. Its competing phases and elements may have used any of our builds. Put on one zero, their energies agreed within 0.13 meV per atom in nine of ten, but about one magnetic run in fifty ended in another state."}, "notes": ["A learned potential took the relaxation's first steps, and DFT finished it. No distortion of lower symmetry was looked for, except any that an order of spins or orbitals brings, so the crystal may be unstable against one.", "The hull is built from a list of measured and predicted phases of these elements, in the same method. Most of those were relaxed by a learned potential and then loosely by DFT, which in a few left the potential's cell as it was.", "In our tests the cohesive energies of 22 transition metals missed by 0.4 eV per atom on average, and a compound carries its elements' errors in proportion.", "The states at the Fermi level are averaged over about 0.1 eV.", "A label such as Pd1 counts that element's sites, in the structure's order.", "The formation energy is relative to ferromagnetic fcc Ni, fcc Pd (ferromagnetic in r²SCAN, unlike the real metal; the moments lower that metal by about 10 meV per Pd atom) and fcc Cu.", "Our list of phases has no other structure of this formula, so none was compared.", "r²SCAN can give a metal moments that are too large, or that the real one lacks, and can choose the wrong order."], "caution": "Some of these results are doubtful; see the notes after them.", "structure": {"cell": {"a": 3.898, "b": 10.944, "c": 11.647}, "sites": [["Ni", "4a", 0, 0, 0], ["Pd", "8h", 0, 0.3429, 0], ["Pd", "16m", 0, 0.1583, 0.1658], ["Cu", "8i", 0, 0, 0.3318]], "relaxed_in": "r²SCAN", "before_relaxation": {"source": "a calculated one from the Alexandria database", "space_group": "Fmmm", "cell": {"a": 3.934, "b": 11.07, "c": 11.772}, "sites": [["Ni", "4a", 0, 0, 0], ["Pd", "8h", 0, 0.3428, 0], ["Pd", "16m", 0, 0.1588, 0.1659], ["Cu", "8i", 0, 0, 0.3323]]}}, "values": {"formation_energy_eV_per_atom": -0.063, "energy_above_hull_meV_per_atom": 2, "cohesive_energy_eV_per_atom": 4.18, "band_gap_eV": 0.0, "states_at_fermi_level_per_eV_per_atom": 0.62, "unenhanced_sommerfeld_coefficient_mJ_per_K2_per_mol_of_atoms": 1.45, "density_g_per_cm3": 11.02, "volume_Å3_per_atom": 13.8, "magnetic_order": "ferromagnetic", "kind_of_order_is_decided_in_this_method": false, "net_moment_μB_per_formula_unit": 2.07, "dimensions_of_bonding": 3, "is_polar": false, "nearest_neighbours_Å": {"Ni–Pd": 2.59, "Pd–Cu": 2.6}, "neighbours": {"Ni": "8 Pd (4 at 2.59 and 4 at 2.60 Å) and 4 Cu at 2.76 Å [cuboctahedron]", "Pd1": "2 Ni at 2.60 Å, 2 Cu at 2.61 Å and 8 Pd (4 at 2.74, 2 at 2.79 and 2 at 2.82 Å) [cuboctahedron]", "Pd2": "1 Ni at 2.59 Å, 3 Cu (1 at 2.60 and 2 at 2.61 Å) and 8 Pd at 2.74 to 2.81 Å [cuboctahedron]", "Cu": "8 Pd (2 at 2.60 and 6 at 2.61 Å), 2 Cu at 2.72 Å and 2 Ni at 2.76 Å [cuboctahedron]"}, "shortest_distances_of_other_pairs_Å": {"Ni–Ni": 3.9}, "lowest_mixture_of_other_formulas": [{"formula": "PdCu", "space_group": "Pm-3m", "share_of_atoms": 0.444, "formation_energy_eV_per_atom": -0.124, "structure_is_from": "the Materials Project"}, {"formula": "NiPd3", "space_group": "P4/mmm", "share_of_atoms": 0.444, "formation_energy_eV_per_atom": -0.023, "structure_is_by_analogy": true}, {"formula": "Pd", "share_of_atoms": 0.111}], "energy_above_that_mixture_meV_per_atom": 2}, "notes_on_the_results": {"notes": ["Opposed spins lay about as low or lower in the rougher runs, and that order may not have been relaxed in the structure by which parallel spins then gained, so the kind of order isn't decided.", "A distortion to a lower symmetry shifts atoms by up to 0.01 Å, which is averaged out in the structure that is given."]}, "run_times": {"relaxation_and_ground_state": ["The learned potential PET-OMat, first guess at the structure, which DFT may not use (9 atoms): 8 s on 4 vCPUs (AMD EPYC).", "r²SCAN single point, 4 runs (9 atoms, spin-polarised): from 38 s (81 k-points) to 80 s (320 k-points, light settings) on 4 vCPUs (AMD EPYC), summing to 4.6 min.", "r²SCAN single point, 4 runs (spin-polarised): from 35 s (18 atoms, 160 k-points, light settings) to 92 s (9 atoms, 1,280 k-points) on 16 vCPUs (AMD EPYC), summing to 4.0 min.", "r²SCAN relaxation (9 atoms, 375 k-points, spin-polarised, 6 steps): 95 s on 16 vCPUs (AMD EPYC).", "r²SCAN single point (9 atoms, 324 k-points, light settings): 17 s on 4 vCPUs (AMD EPYC).", "r²SCAN single point, 6 runs (spin-polarised): from 17 s (18 atoms, 162 k-points, light settings) to 2.6 min (18 atoms, 640 k-points) on 16 vCPUs (AMD EPYC), summing to 7.8 min.", "r²SCAN relaxation, 2 runs (18 atoms, spin-polarised): 58 s (180 k-points, 4 steps) and 4.5 min (640 k-points, 5 steps) on 16 vCPUs (AMD EPYC).", "r²SCAN single point with band energies (9 atoms, 756 k-points, bands at 509 k-points, spin-polarised): 67 s on 16 vCPUs (AMD EPYC).", "Together these used 5.7 vCPU-hours."]}}